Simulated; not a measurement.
{"material": "amorphous B₅₀Si₅₀ oxynitride with 8% N", "nominal_atomic_percent": {"B": 18.64, "N": 5.02, "O": 57.71, "Si": 18.64}, "how_its_cells_were_made": "The learned potential PET-MAD-S 1.6 cooled 6 melts of about 102 atoms (starting temperature 4200 to 4500 K) at 120 K/ps, with its pressure corrected to DFT's, to 45% of their starting temperature, and then to 300 K in a few ps. VASP, in r²SCAN+rVV10 without spin, then relaxed each glass's atoms and volume at 0 K. Springs kept the hot anions from pairing. So fast a quench leaves more disorder than a real glass has, and the composition may really crystallise or unmix.", "caution": "Some of these results are doubtful; see the notes after them.", "cell": "Number 1 of 6. One cell's values scatter about the glass's.", "atoms_in_the_cell": {"B": 19, "N": 5, "O": 59, "Si": 19}, "structure": {"method": "A learned potential's quench, last relaxed in r²SCAN+rVV10 by our DFT code.", "cubic_cell_side_angstrom": 11.015, "positions_angstrom": {"B": [[2.6, 4.35, 2.36], [3.29, 3.64, 4.69], [6.34, 2.12, 7.85], [9.79, 7.61, 3.01], [1.21, 7.75, 0.4], [8.48, 5.03, 0.23], [9.03, 9.07, 0.89], [0.47, 3.82, 1.2], [1.39, 8.23, 8.95], [3.58, 1.97, 9.92], [10.61, 10.02, 8.89], [0.98, 8.46, 2.91], [6.21, 7.99, 1.61], [6.67, 3.37, 3.11], [7.81, 7.8, 5.58], [10.28, 1.02, 10.19], [10.82, 2.45, 5.64], [9.59, 6.66, 7.15], [10.6, 4.46, 7.13]], "N": [[2.96, 2.75, 5.81], [8.39, 3.98, 10.25], [6.91, 8.13, 4.74], [1.28, 7.94, 1.64], [6.8, 4.77, 3.64]], "O": [[3.99, 4.76, 7.52], [2.42, 3.87, 3.64], [7.67, 8.06, 8.91], [10.95, 10.89, 9.88], [5.46, 8.69, 2.52], [7.42, 2.39, 3.65], [10.95, 7.9, 3.65], [6.81, 6.82, 1.93], [5.44, 0.19, 5.72], [4.27, 9.08, 4.89], [5.83, 4.42, 10.95], [0.65, 1.42, 5.3], [9.04, 6.52, 3.39], [1.65, 9.53, 3.44], [2.52, 7.92, 8.28], [5.83, 2.98, 2.09], [10.1, 1.99, 9.25], [4.95, 7.13, 8.35], [10.14, 5.61, 6.5], [9.52, 8.61, 10.67], [5.97, 5.8, 6.17], [6.5, 5.03, 8.53], [3.27, 2.57, 8.71], [9.52, 2.45, 5.21], [2.68, 0.91, 3.67], [5.32, 2.55, 7.07], [7.08, 10.45, 9.57], [9.85, 1.27, 0.44], [0.84, 0.43, 1.84], [7.28, 1.32, 7.29], [9.33, 8.45, 2.03], [8.6, 6.32, 10.82], [3.96, 2.63, 0.05], [0.54, 9.14, 8.45], [8.18, 10.16, 0.93], [0.21, 3.48, 6.44], [0.0, 2.91, 2.1], [4.77, 6.68, 4.04], [1.14, 7.54, 10.13], [4.43, 9.57, 7.53], [6.4, 8.48, 0.34], [3.14, 10.45, 1.38], [8.77, 7.51, 6.42], [8.02, 0.27, 4.99], [3.41, 0.61, 9.99], [10.45, 4.37, 8.47], [5.49, 10.93, 0.48], [6.43, 2.48, 9.17], [7.2, 9.79, 6.99], [8.39, 4.77, 1.56], [9.54, 0.93, 3.02], [9.85, 6.92, 8.48], [4.0, 9.13, 10.1], [10.94, 3.96, 10.96], [9.4, 10.05, 8.27], [2.83, 0.02, 6.1], [3.84, 4.57, 1.81], [1.54, 4.59, 1.52], [4.52, 4.17, 4.72]], "Si": [[5.55, 5.4, 4.64], [4.85, 3.64, 0.97], [10.56, 1.37, 1.88], [8.64, 1.53, 4.21], [6.98, 0.15, 6.19], [9.95, 3.53, 9.74], [2.13, 10.83, 2.58], [7.77, 5.79, 2.68], [5.37, 8.19, 4.08], [6.78, 3.96, 9.71], [3.82, 3.14, 7.29], [7.86, 9.61, 8.44], [3.99, 10.51, 0.0], [5.32, 5.71, 7.65], [8.92, 7.42, 9.72], [2.27, 1.27, 5.23], [6.78, 10.05, 0.09], [4.21, 10.19, 6.05], [4.02, 8.44, 8.6]]}}, "density": {"method": "The volume that VASP's r²SCAN+rVV10 gave after the learned potential's quench.", "known_error": "It was 4% from the measured density (root mean square) in 45 oxide glasses and dense films.", "g_per_cm3": 2.18}, "thermal_conductivity": {"method": "Calculated by the harmonic theory of Allen and Feldman, in r²SCAN+rVV10 without spin, by our plane-wave PAW DFT code. That relaxed the cell's atoms again at its volume, to 0.003 eV/Å, and found its force constants by perturbation theory, at 500 eV and Γ. They were interpolated to 4×4×4 wavevectors, with the long-ranged forces of the Born charges. A mode's diffusivity sums its couplings to the others by the heat flux, and we gave that sum's delta function a Gaussian's standard deviation of 1.7 meV, which is four spacings of the lower half of the modes. The modes have Bose–Einstein statistics, and the structure is frozen at every temperature. Anharmonicity, the long free paths of sound waves, any electrons' heat and a film's interfaces are left out.", "known_error": "It usually reads low, and it failed its check on films. For about 55 bulk oxide glasses at room temperature, it gave a median 0.8 of the measured value, and 0.65 to 1.1 for eight in ten. About a quarter of those were measured as diffusivities, which we multiplied by our own heat capacities. For 19 oxide and nitride films the median was 0.8 too, but that range was 0.5 to 1.6, and it predicted the changes between one laboratory's films no better than assuming none. In–Zn and In–Ga–Zn oxides read 0.45 to 0.75, and no oxide of Hf or Zr could be checked. Other temperatures are nearly unchecked, and the cold values can be much lower still, as Si₃N₄'s was at 100 K.", "at_300_k_w_per_m_k": 0.764, "along_x_y_and_z_at_300_k_w_per_m_k": [0.733, 0.704, 0.856], "by_temperature_w_per_m_k": {"100 K": 0.363, "150 K": 0.508, "200 K": 0.617, "250 K": 0.7, "300 K": 0.764, "400 K": 0.858, "500 K": 0.922, "600 K": 0.965}}, "dielectric_response": {"method": "Perturbation theory in r²SCAN+rVV10 by our DFT code, on a shifted 2×2×2 mesh, with the ions' part from the harmonic modes at Γ. One soft mode can dominate that part in a cell.", "known_error": "These weren't themselves checked against measurements. In 356 oxide cells both constants were a median 2% above those of a method in VASP, whose static constant erred by about 25% against measured oxides. That one was 1.6 to 1.8 times too high for five of nine films with much La or Zr, and only 0.4 to 0.6 of the four highest measured constants, those of Nb₂O₅, SrTa₂O₆, LaLuO₃ and a bismuth borate.", "electronic_dielectric_constant": 2.3, "static_dielectric_constant": 3.99, "mean_born_charges_e": {"B": 2.22, "N": -1.84, "O": -1.61, "Si": 3.26}}, "notes_on_the_results": {"caution": ["In this cell, as last relaxed in r²SCAN+rVV10 by our DFT code, boron has only two neighbours within 2 Å at 2 of 19 sites. The learned potential's fast quench often leaves such atoms, which a real glass needn't have. In r²SCAN+rVV10, cells with them typically have a harmonic mode at 1,800 to 2,100 cm⁻¹, which cells without them lack."]}, "run_times": ["r²SCAN+rVV10 relaxation, perturbation theory with a field and Allen–Feldman sums in our DFT code (102 atoms): 371 s on 16 vCPUs (AMD EPYC)."]}